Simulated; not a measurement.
{"formula": "InZrF5", "space_group": "P2_1/c", "property": "lattice thermal conductivity", "of": {"temperature_K": 300}, "method": {"name": "the phonons' Boltzmann equation by relaxation times, with three-phonon and isotope scattering, and wave-like tunnelling between branches, on forces from r²SCAN", "program": "The DFT code and phono3py 4.13, with our own scripts for the force constants", "known_error": "In our tests near 300 K, some in PBEsol, crystals that were too anharmonic for this method or had imaginary modes came out at 0.3 to 4 times the measured value."}, "notes": ["The crystal is taken as perfectly ordered, and any mixing of its elements on one kind of site, as in a solid solution, would usually lower the conductivity, and greatly if their masses differ widely.", "An element's sites are numbered in the order in which the structure lists them.", "Wavevectors q are in the reciprocal axes of the conventional cell.", "The remaining notes are on the crystal's structure and ground state.", "The gap of a halide in r²SCAN is typically 25 to 35% too narrow, by our tests."], "caution": "Some of these results are doubtful; see the notes after them.", "values": {"conductivity_W_per_m_K": null}, "structure": {"cell": {"a": 7.361, "b": 7.972, "c": 7.894, "beta": 113.61}, "sites": [["In", "4e", 0.0185, 0.0951, 0.3006], ["Zr", "4e", 0.4871, 0.663, 0.662], ["F", "4e", 0.195, 0.7104, 0.5963], ["F", "4e", 0.226, 0.2178, 0.6793], ["F", "4e", 0.324, 0.0086, 0.9395], ["F", "4e", 0.477, 0.7128, 0.929], ["F", "4e", 0.485, 0.5627, 0.2051]], "relaxed_in": "r²SCAN", "starting_structure": "a guess, made by putting other elements into another crystal's structure, and relaxing or resizing it with learned potentials"}, "ground_state": {"method": "r²SCAN", "program": "dft", "energy_above_hull_meV_per_atom": 6, "magnetic_order": "none"}, "notes_on_the_results": {"notes": ["The conductivity isn't settled, since the fitted force constants give imaginary phonons, among them one of 11i cm⁻¹ at q = (1/4, 0, 0) (in the Brillouin zone of P2_1/c), with 44% of its kinetic energy on F (13% on F4 and 11% on F1), 43% on In and 13% on Zr, so the crystal may be unstable at 0 K in this method, though the error from the fit or the k-points can be as large in a soft mode.", "With the imaginary modes simply left out, phono3py gives 0.78 W/(m K) at 300 K, as a mean over directions, with principal values from 0.49 to 0.97. That is by relaxation times and tunnelling, and without four-phonon scattering. It may be far off, and counts as no value. In our test in DFT, five real crystals with modes of up to 110i cm⁻¹ came out at 0.3 to 1.9 times their measured conductivities.", "In its harmonic spectrum, by frozen waves, a mode at Γ or on the zone's boundary is too soft, beside the calculation's noise, to be sure of its frequency or that it's real."]}, "run_times": {"this_property": ["Drawing of randomly displaced supercells: 4 s on 4 vCPUs (AMD EPYC).", "r²SCAN single point, 74 runs: from 10 s (112 atoms, 2 k-points) to 40 s (140 atoms, 6 k-points) on 16 vCPUs (AMD EPYC), summing to 25 min.", "r²SCAN DFPT permittivity and Born charges with their ground state (28 atoms, 3×3×3 k-mesh, further k-points of its own for the field's response): 23 s on 16 vCPUs (AMD EPYC).", "phono3py, harmonic phonons, after a fit of force constants to given forces (28 atoms, 175 q-points): 4.4 min on 16 vCPUs (AMD EPYC).", "phono3py, phonon Boltzmann transport by relaxation times with three-phonon scattering, after a fit of force constants to given forces (28 atoms, 175 q-points): 7.1 min on 16 vCPUs (AMD EPYC).", "Together these used 9.8 vCPU-hours."]}}